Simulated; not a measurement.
{"formula": "RbBiBr4", "space_group": "C2/c", "property": "orbital make-up of the electronic states", "method": {"name": "r²SCAN+rVV10, with Löwdin's projections of the states", "program": "our DFT code", "known_error": "In our tests on 61 crystals, our DFT code and VASP agreed within 0.05 eV on a centre and 1 point on a share nine times in ten, but another choice of orbitals often changes a share by 10 to 60% of itself, and typically moves a centre by 0.1 eV, or by 0.3 for an early metal's d and 0.7 for a metal's p."}, "notes": ["Our DFT code projects the states on free atoms' orbitals, made orthogonal by Löwdin's method, and our own script averages over energy, so counts and shares are approximate.", "A shell's centre is the mean energy of the middle 80% of its filled states, over all its element's atoms, and its marks are the means around their 10% and 90% points. Its count includes its share of the bonds, so a formally empty shell has one too.", "Energies are from the valence-band top, and states are counted down to −17 eV. A shell may have gaps between its marks, so its centre is a mean and needn't be a level. Weight in a distant band can pull a mark far out, and the centre too.", "The shares of the highest filled and the lowest empty state are means over any states that are degenerate with them. Those within 0.3 eV can differ, since a flatter band nearby can outweigh that state.", "The rest of the states lies in shells that aren't named, such as most elements' outer s, or in no orbital, as between the atoms. Most metals' empty p shells aren't projected on, so their neighbours' counts and shares take in part of that weight.", "These states are calculated without spin–orbit coupling, which would split Bi 6p, Br 4p and Rb 4p.", "The remaining notes are on the crystal's structure and ground state.", "Without spin–orbit coupling, the gap in r²SCAN+rVV10 of a compound of Pb, Bi or Po can be far wider than the real one, as it is in PbTe and Bi₂Te₃.", "With spin–orbit coupling a gap in r²SCAN+rVV10 is usually too narrow, so it needn't be nearer the real one than the gap without."], "caution": "The crystal's structure or ground state is in some doubt; see the notes after the results.", "structure": {"cell": {"a": 7.78, "b": 19.405, "c": 6.576, "beta": 107.85}, "sites": [["Rb", "4e", 0, 0.1859, 0.25], ["Bi", "4e", 0, 0.4295, 0.25], ["Br", "8f", 0.2231, 0.4518, 0.6809], ["Br", "8f", 0.2377, 0.33, 0.1946]], "relaxed_in": "r²SCAN+rVV10", "starting_structure": "a calculated one from the Alexandria database"}, "values": {"filled_shells": {"Rb 4p": {"electrons_per_atom": 6.0, "centre_eV": -9.42, "lower_mark_eV": -9.5, "upper_mark_eV": -9.3}, "Bi 6s": {"electrons_per_atom": 2.0, "centre_eV": -9.3, "lower_mark_eV": -12.6, "upper_mark_eV": -2.7}, "Bi 6p": {"electrons_per_atom": 2.0, "centre_eV": null, "lower_mark_eV": null, "upper_mark_eV": -2.4}, "Br 4p": {"electrons_per_atom": 5.5, "centre_eV": -1.37, "lower_mark_eV": -3.1, "upper_mark_eV": -0.5}}, "shares_within_0.3_eV_of_the_valence_band_top_percent": {"Br 4p": 88, "Bi 6s": 10, "Bi 6p": 1, "the rest": 1}, "shares_within_0.3_eV_of_the_conduction_band_bottom_percent": {"Bi 6p": 63, "Br 4p": 27, "the rest": 10}, "shares_of_the_highest_filled_state_percent": {"Br 4p": 87, "Bi 6s": 12, "the rest": 1}, "shares_of_the_lowest_empty_state_percent": {"Bi 6p": 67, "Br 4p": 25, "the rest": 8}}, "ground_state": {"method": "r²SCAN+rVV10", "program": "our DFT code", "energy_above_hull_meV_per_atom": 40, "magnetic_order": "none"}, "notes_on_the_results": {"notes": ["Part of Bi 6p lies far down, among the s bands, which pull its lower mark down to −12.5 eV, and can pull its centre too, which comes out at −3.82 eV, so neither is given as a value.", "The highest energy at which Rb 4p holds most of the states is −9.27 eV, with no empty range between that and the next filled states.", "The remaining notes are on the crystal's structure and ground state.", "The crystal's relaxation moved far from the starting structure."]}, "run_times": {"this_property": ["Our DFT code, r²SCAN+rVV10 single point with density of states (12 atoms, 4×4×4 k-mesh, 576-point k-mesh for the density of states): 76 s on 16 vCPUs (Intel Xeon)."]}}